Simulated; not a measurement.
{"formula": "CoRh6Ir", "space_group": "P4/mmm", "property": "magnetic ground state among collinear orders", "method": {"name": "r²SCAN", "program": "dft", "known_error": "On metals of V to Ni other than oxides and halides in our tests, it told rightly whether a magnet has a net moment or is an antiferromagnet in 82 of 96, made strong magnets' net moments 14% too large on average, and gave moments to 13 of 22 that have no magnetic order. Its competing phases and elements may have used any of our builds. Put on one zero, their energies agreed within 0.13 meV per atom in nine of ten, but about one magnetic run in fifty ended in another state."}, "notes": ["The moments are spins alone, and a site's is that within a sphere whose radius is about 0.4 of its atom's shortest bond.", "A label such as Rh2 counts that element's sites, in the structure's order.", "The values with spin–orbit coupling rest on a further run, with no atom moved and the spins started along c. All the others leave it out.", "r²SCAN puts the magnetic metals Cr, Fe and Co too low in energy beside many of their compounds, so one that has been made can seem unstable, most of all where that element is among its competing phases.", "Plain r²SCAN's moments in the antiferromagnetic metals that we tested were about right where the measured ones are large, but 1 to 2 μB too high where those are about 2 μB or less. Plain r²SCAN also gives moments, small or large, to many metals that have no magnetic order."], "caution": "Some of these results are doubtful; see the notes after them.", "values": {"magnetic_order": "antiferromagnetic", "kind_of_order_is_decided_in_this_method": true, "net_moment_μB_per_formula_unit": 0.0, "site_moments_μB": {"Co": [2.2, -2.2], "Rh2": [0.16, -0.16]}, "with_spin_orbit": {"sizes_of_spin_moments_μB": {"Co": 2.17, "Rh": {"from": 0.0, "to": 0.16}}}, "without_it_on_the_same_k_points": {"sizes_of_spin_moments_μB": {"Co": 2.17, "Rh": {"from": 0.0, "to": 0.16}}}, "list_of_orders": [{"order": "the ground state's order (spins opposed in none of the Co–Co pairs at 3.77 Å and all at 5.36 Å)", "energy_meV_per_magnetic_atom": -72}, {"order": "spins opposed in all of the Co–Co pairs at 3.77 Å and all at 5.36 Å", "energy_meV_per_magnetic_atom": -59}, {"order": "spins opposed in none of the Co–Co pairs at 3.77 Å and half at 5.36 Å", "energy_meV_per_magnetic_atom": -15.9}, {"order": "spins opposed in all of the Co–Co pairs at 3.77 Å and half at 5.36 Å", "energy_meV_per_magnetic_atom": -0.2}, {"order": "parallel spins", "energy_meV_per_magnetic_atom": 0}]}, "structure": {"cell": {"a": 5.357, "c": 3.771}, "sites": [["Co", "1a", 0, 0, 0], ["Rh", "2f", 0, 0.5, 0], ["Rh", "4k", 0.2486, 0.2486, 0.5], ["Ir", "1c", 0.5, 0.5, 0]], "relaxed_in": "r²SCAN", "starting_structure": "a calculated one from the Alexandria database"}, "ground_state": {"method": "r²SCAN", "program": "dft", "energy_above_hull_meV_per_atom": 21}, "notes_on_the_results": {"notes": ["By their coarse meshes of k-points, the list's energies can be several meV off.", "Spins are parallel out to 3.77 Å, and opposed in all of the Co–Co pairs at 5.36 Å and in all at 6.55 Å. The spins form alternating (110) layers, 3.8 Å apart.", "This is the lowest state found from seven collinear starts. The list's distances and energies, per Co, are from rougher runs with fewer k-points, on the structure relaxed from parallel spins. With the two compared states relaxed and with the full k-points, this state lies 72 meV per Co below parallel spins. The list leaves out further states, from +4.9 up.", "By our own fit to the orders' energies, the couplings compete. So a non-collinear order, which this search leaves out, may be lower."]}}